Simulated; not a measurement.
{"material": "HfO2, as a (111) film at -3% biaxial strain", "wanted": "its permittivity, stiffness and piezoelectric constants", "series": ["Fluorite oxides, in a cell of 32 formula units, as a (111) film at -3% strain: the host changes", "HfO2, in a cell of 32 formula units, as a film at -3% strain: the film's plane changes", "HfO2, in a cell of 32 formula units, as a (111) film: the strain changes"], "method": "Plane-wave PAW DFT in our DFT code, at 0 K, in a neutral periodic cell of 32 formula units, Hf32O64, with a smooth cutoff centred at 570 eV (510 in HSE06). Structures were searched with the learned potential PET-MAD, and relaxed on the forces of r²SCAN+rVV10. The film is a bulk cell with no surfaces, whose plane is held at this strain from the same composition's stress-free polar phase (positive is tensile). It can stretch and shear out of that plane. The other phases are clamped to that plane, each in the lowest of the orientations that fit it best. One that wasn't found may last in an orientation that fits less well. Values in r²SCAN, PBEsol and LDA are each relaxed again in that functional, on its own lattice. Gaps are between the last filled and the first empty level on four k-points that include Γ, after a search for lower electronic states, and HSE06's are on the r²SCAN+rVV10 structures. Optical permittivities and Born charges are by perturbation theory, on k-points that our DFT code refines. The ions' harmonic response, the stiffness and the Berry phases are by finite differences on the k-point (¼, ¼, ¼).", "definitions": "Permittivities are relative and at fixed strain, stiffnesses are at fixed field, and piezoelectric constants are the proper ones. All are those of one domain, with no part from moving walls, hopping defects or a change of phase. Axes 1, 2 and 3 are x, y and z, which lie along or near each cell's a, b and c. In the polar phase a is the long axis, and c points along the polarisation as counted from the fluorite structure. The tetragonal phase has a cell like the fluorite's, and its fourfold axis is that of its largest shift, which is usually a. d33f is along the normal of the film, with the plane across it clamped. A mean is a third of the trace. Stiffnesses are the slopes of the stress in the strained state, and C13 is that of σ3. The effective polar frequency is that at which one vibration with all the Born charges' strength would give the ions' part of the permittivity. The shifts are means along axis 3, for a field or a strain along it, and linearity is tested only there. Coordinations are Hoppe's effective ones.", "known_errors": ["Mean errors of r²SCAN+rVV10 against measurements at room temperature, with marks that were set beforehand: monoclinic and polar fluorites' static permittivity, 17% on 4 values (mark 25%); bulk yttria-stabilised zirconia's static permittivity, 21% on 4 values (mark 20%) and 44% on 1 change with doping, which misses; doped tetragonal and cubic films' static permittivity, 41% on 6 values (mark 25%), which misses; yttria-stabilised zirconia's optical permittivity, 9% on 1 value (mark 10%).", "For HfO2 and its alloys alone, the sizes were off by these amounts: static permittivity −31 to +145% (8 values).", "For ZrO2 and its alloys alone, the sizes were off by these amounts: static permittivity −11 to +27% (6 values); optical permittivity +9% (1 value).", "Laboratories differ by up to about half on these permittivities. Stiffnesses, piezoelectric constants, strained films and uncompensated vacancies weren't checked against measurements.", "Against denser k-meshes, in one or two doped cells, the semilocal permittivities, stiffnesses and e33 moved by 0.2% at most, and the shears' e by under 2%, but the one k-point splits tetragonal HfO2's two equal principal values by up to 6%.", "In 16 polar cells VASP, along our DFT code's patterns of shifts, differed on average by 2.9% in the ions' part of ε33, 3.7% in e33 and 0.6% in C33.", "In 3 doped hafnias, the standard deviation between two or three quasi-random arrangements was 0 to 2% in the monoclinic phase's mean static permittivity, 1 to 5% in the polar one's, 18 to 39% in the tetragonal one's and 7 to 43% in e33.", "In 5 doped zirconias, the standard deviation between two or three quasi-random arrangements was 0 to 1% in the monoclinic phase's mean static permittivity, 1 to 10% in the polar one's, 2 to 7% in the tetragonal one's and 3 to 32% in e33."], "doubts": ["Some of these results are doubtful; see the notes after them."], "phases": {"polar orthorhombic (Pca2₁)": {"mean_static_permittivity": {"r²SCAN+rVV10": 19.7, "r²SCAN": 20.3, "PBEsol": 20.9, "LDA": 20.0}, "static_permittivity_normal_to_the_film": {"r²SCAN+rVV10": 21.6, "r²SCAN": 22.3, "PBEsol": 23.0, "LDA": 21.7}, "static_permittivity_11_22_33": {"r²SCAN+rVV10": [17.5, 20.8, 20.9], "r²SCAN": [17.9, 21.5, 21.4], "PBEsol": [18.5, 22.6, 21.7], "LDA": [17.7, 21.5, 20.6]}, "mean_optical_permittivity": {"r²SCAN+rVV10": 4.76, "r²SCAN": 4.73, "PBEsol": 5.16, "LDA": 5.19}, "e33_C_per_m2": {"r²SCAN+rVV10": -2.07, "r²SCAN": -1.83, "PBEsol": -1.98, "LDA": -2.23}, "e31_C_per_m2": {"r²SCAN+rVV10": -1.11, "r²SCAN": -1.24, "PBEsol": -1.09, "LDA": -0.94}, "e32_C_per_m2": {"r²SCAN+rVV10": -1.65, "r²SCAN": -1.61, "PBEsol": -1.6, "LDA": -1.6}, "e15_C_per_m2": {"r²SCAN+rVV10": -0.1, "r²SCAN": -0.13, "PBEsol": -0.1, "LDA": -0.06}, "e24_C_per_m2": {"r²SCAN+rVV10": 0.73, "r²SCAN": 0.75, "PBEsol": 0.78, "LDA": 0.79}, "d33f_pm_per_V": {"r²SCAN+rVV10": -3.03, "r²SCAN": -3.32, "PBEsol": -3.1, "LDA": -2.71}, "C11_C22_C33_GPa": {"r²SCAN+rVV10": [484, 443, 408], "r²SCAN": [468, 443, 419], "PBEsol": [460, 422, 391], "LDA": [494, 441, 396]}, "C23_C13_C12_GPa": {"r²SCAN+rVV10": [150, 156, 207], "r²SCAN": [150, 150, 196], "PBEsol": [146, 153, 199], "LDA": [155, 168, 220]}, "C44_C55_C66_GPa": {"r²SCAN+rVV10": [103, 113, 157], "r²SCAN": [101, 107, 151], "PBEsol": [95, 104, 147], "LDA": [100, 114, 158]}, "gap_eV": {"r²SCAN+rVV10": 4.94, "r²SCAN": 4.95, "PBEsol": 4.33, "LDA": 4.3, "HSE06": 6.1}, "lattice_constants_A": {"r²SCAN+rVV10": [5.16, 4.965, 4.995], "r²SCAN": [5.175, 4.978, 5.013], "PBEsol": [5.158, 4.966, 4.996], "LDA": [5.114, 4.925, 4.95]}, "what_explains_them_in_r²SCAN+rVV10": {"angles_deg": [87.7, 87.9, 87.9], "volume_per_cation_site_A3": 31.93, "density_g_per_cm3": 10.946, "by_element": {"Hf": {"coordination": 6.8, "bond_A": 2.109, "bader_charge_e": 2.72, "mean_born_charge_e": 5.21, "shift_against_O_pm_per_MV_per_cm": 0.64, "shift_against_O_pm_per_percent_of_strain": -1.34}, "O": {"coordination": 3.4, "bond_A": 2.107, "bader_charge_e": -1.36, "mean_born_charge_e": -2.6}}, "mean_stress_in_the_plane_GPa": -14.4, "anions'_mean_polar_shift_A": 0.305, "effective_polar_frequency_per_cm": 330, "ions'_part_of_the_permittivity_33": {"linear": 16.3, "between fields of ±1 MV/cm": 16.3}, "with_the_ions_clamped": {"e33_C_per_m2": 0.63, "C33_GPa": 490}, "ions'_part_of_e33_C_per_m2": {"linear": -2.7, "between strains of ±0.5%": -2.7}}}, "tetragonal (P4₂/nmc)": {"orientation": "It has its fourfold axis at about 55° to the film's normal.", "mean_static_permittivity": {"r²SCAN+rVV10": 20.3, "r²SCAN": 20.4, "PBEsol": 21.0, "LDA": 20.4}, "static_permittivity_normal_to_the_film": {"r²SCAN+rVV10": 11.9, "r²SCAN": 11.3, "PBEsol": 11.9, "LDA": 12.7}, "static_permittivity's_principal_values": {"r²SCAN+rVV10": [11.7, 16.2, 33.0], "r²SCAN": [11.1, 16.2, 33.7], "PBEsol": [11.8, 16.7, 34.5], "LDA": [12.4, 16.4, 32.4]}, "mean_optical_permittivity": {"r²SCAN+rVV10": 4.52, "r²SCAN": 4.47, "PBEsol": 4.86, "LDA": 4.92}, "gap_eV": {"r²SCAN+rVV10": 5.45, "r²SCAN": 5.47, "PBEsol": 4.85, "LDA": 4.8, "HSE06": 6.62}, "lattice_constants_A": {"r²SCAN+rVV10": [5.127, 5.11, 5.363], "r²SCAN": [5.147, 5.134, 5.412], "PBEsol": [5.137, 5.12, 5.384], "LDA": [5.087, 5.065, 5.296]}, "share_of_Hf_and_Zr_with_eight_bonds_of_those_that_vacancies_allow": {"r²SCAN+rVV10": 0.0, "r²SCAN": 0.0, "PBEsol": 0.0, "LDA": 0.0}, "what_explains_them_in_r²SCAN+rVV10": {"angles_deg": [82.4, 84.4, 86.8], "volume_per_cation_site_A3": 34.62, "density_g_per_cm3": 10.096, "by_element": {"Hf": {"coordination": 6.1, "bond_A": 2.111, "bader_charge_e": 2.72, "mean_born_charge_e": 5.0, "shift_against_O_pm_per_MV_per_cm": 0.38}, "O": {"coordination": 3.1, "bond_A": 2.115, "bader_charge_e": -1.36, "mean_born_charge_e": -2.5}}, "mean_stress_in_the_plane_GPa": 3.7, "anions'_mean_tetragonal_shift_along_a_b_c_A": [0.0, 0.0, 0.37], "effective_polar_frequency_per_cm": 298, "ions'_part_of_the_permittivity_33": {"linear": 9.3, "between fields of ±1 MV/cm": 9.3}}}, "monoclinic (P2₁/c)": {"orientation": "It has its long axis (when stress-free) at about 55° to the film's normal, its twofold axis at about 55° to the film's normal and the normal within its acute angle.", "mean_static_permittivity": {"r²SCAN+rVV10": 19.0, "r²SCAN": 19.1, "PBEsol": 19.7, "LDA": 19.2}, "static_permittivity_normal_to_the_film": {"r²SCAN+rVV10": 18.4, "r²SCAN": 18.7, "PBEsol": 19.2, "LDA": 18.7}, "static_permittivity's_principal_values": {"r²SCAN+rVV10": [14.5, 18.6, 23.9], "r²SCAN": [14.4, 18.8, 24.2], "PBEsol": [15.1, 19.2, 24.7], "LDA": [15.1, 18.5, 23.9]}, "mean_optical_permittivity": {"r²SCAN+rVV10": 4.57, "r²SCAN": 4.54, "PBEsol": 4.94, "LDA": 4.98}, "gap_eV": {"r²SCAN+rVV10": 5.04, "r²SCAN": 5.07, "PBEsol": 4.46, "LDA": 4.39, "HSE06": 6.21}, "lattice_constants_A": {"r²SCAN+rVV10": [5.005, 5.126, 5.322], "r²SCAN": [5.017, 5.14, 5.344], "PBEsol": [5.007, 5.127, 5.326], "LDA": [4.963, 5.085, 5.271]}, "what_explains_them_in_r²SCAN+rVV10": {"angles_deg": [82.7, 86.0, 87.9], "volume_per_cation_site_A3": 33.76, "density_g_per_cm3": 10.352, "by_element": {"Hf": {"coordination": 6.4, "bond_A": 2.104, "bader_charge_e": 2.72, "mean_born_charge_e": 5.15, "shift_against_O_pm_per_MV_per_cm": 0.41}, "O": {"coordination": 3.3, "bond_A": 2.109, "bader_charge_e": -1.36, "mean_born_charge_e": -2.57}}, "mean_stress_in_the_plane_GPa": -6.7, "effective_polar_frequency_per_cm": 326, "ions'_part_of_the_permittivity_33": {"linear": 10.5, "between fields of ±1 MV/cm": 10.5}}}}, "changes": {"from": "HfO2, as a (111) film at 0% biaxial strain", "the polar phase's static permittivity normal to the film": {"r²SCAN+rVV10": 0.6, "r²SCAN": 0.6, "PBEsol": 0.7, "LDA": 0.5, "methods_agree_on_the_sign": "yes"}, "the polar phase's e33, in C/m²": {"r²SCAN+rVV10": -0.67, "r²SCAN": -0.55, "PBEsol": -0.64, "LDA": -0.76, "methods_agree_on_the_sign": "yes"}, "the polar phase's d33 with its plane clamped, in pm/V": {"r²SCAN+rVV10": -1.25, "r²SCAN": -1.34, "PBEsol": -1.36, "LDA": -1.26, "methods_agree_on_the_sign": "yes"}, "the tetragonal phase's static permittivity normal to the film, with its fourfold axis at about 55° to the film's normal": {"r²SCAN+rVV10": -87.2, "r²SCAN": -157.2, "PBEsol": -91.2, "LDA": -49.8, "methods_agree_on_the_sign": "yes"}, "the monoclinic phase's static permittivity normal to the film, with its long axis (when stress-free) at about 55° to the film's normal, its twofold axis at about 55° to the film's normal and the normal within its acute angle": {"r²SCAN+rVV10": -1.7, "r²SCAN": -2.0, "PBEsol": -1.6, "LDA": -0.9, "methods_agree_on_the_sign": "yes", "note": "In at least one method the other case's monoclinic cell is far from its pure phase."}}, "r²SCAN+rVV10_structure_of_the_polar_phase": {"cell_A": [[10.317, 0.191, 0.203], [0.169, 9.927, 0.203], [0.169, 0.191, 9.988]], "fractional_positions": {"Hf": "0.9846 0.9929 0.9991; 0.9846 0.9929 0.4991; 0.0167 0.7582 0.7516; 0.0167 0.7582 0.2516; 0.9846 0.4929 0.9991; 0.9846 0.4929 0.4991; 0.0167 0.2582 0.7516; 0.0167 0.2582 0.2516; 0.7657 0.9886 0.7490; 0.7657 0.9886 0.2490; 0.7330 0.7602 0.0004; 0.7330 0.7602 0.5004; 0.7657 0.4886 0.7490; 0.7657 0.4886 0.2490; 0.7330 0.2602 0.0004; 0.7330 0.2602 0.5004; 0.4846 0.9929 0.9991; 0.4846 0.9929 0.4991; 0.5167 0.7582 0.7516; 0.5167 0.7582 0.2516; 0.4846 0.4929 0.9991; 0.4846 0.4929 0.4991; 0.5167 0.2582 0.7516; 0.5167 0.2582 0.2516; 0.2657 0.9886 0.7490; 0.2657 0.9886 0.2490; 0.2330 0.7602 0.0004; 0.2330 0.7602 0.5004; 0.2657 0.4886 0.7490; 0.2657 0.4886 0.2490; 0.2330 0.2602 0.0004; 0.2330 0.2602 0.5004", "O": "0.8707 0.8528 0.8761; 0.8808 0.8506 0.6245; 0.8707 0.8528 0.3761; 0.8808 0.8506 0.1245; 0.9348 0.5845 0.8118; 0.8134 0.5858 0.5647; 0.9348 0.5845 0.3118; 0.8134 0.5858 0.0647; 0.8707 0.3528 0.8761; 0.8808 0.3506 0.6245; 0.8707 0.3528 0.3761; 0.8808 0.3506 0.1245; 0.9348 0.0845 0.8118; 0.8134 0.0858 0.5647; 0.9348 0.0845 0.3118; 0.8134 0.0858 0.0647; 0.6188 0.8951 0.8733; 0.6311 0.8966 0.6248; 0.6188 0.8951 0.3733; 0.6311 0.8966 0.1248; 0.6870 0.6624 0.8165; 0.5625 0.6625 0.5646; 0.6870 0.6624 0.3165; 0.5625 0.6625 0.0646; 0.6188 0.3951 0.8733; 0.6311 0.3966 0.6248; 0.6188 0.3951 0.3733; 0.6311 0.3966 0.1248; 0.6870 0.1624 0.8165; 0.5625 0.1625 0.5646; 0.6870 0.1624 0.3165; 0.5625 0.1625 0.0646; 0.3707 0.8528 0.8761; 0.3808 0.8506 0.6245; 0.3707 0.8528 0.3761; 0.3808 0.8506 0.1245; 0.4348 0.5845 0.8118; 0.3134 0.5858 0.5647; 0.4348 0.5845 0.3118; 0.3134 0.5858 0.0647; 0.3707 0.3528 0.8761; 0.3808 0.3506 0.6245; 0.3707 0.3528 0.3761; 0.3808 0.3506 0.1245; 0.4348 0.0845 0.8118; 0.3134 0.0858 0.5647; 0.4348 0.0845 0.3118; 0.3134 0.0858 0.0647; 0.1188 0.8951 0.8733; 0.1311 0.8966 0.6248; 0.1188 0.8951 0.3733; 0.1311 0.8966 0.1248; 0.1870 0.6624 0.8165; 0.0625 0.6625 0.5646; 0.1870 0.6624 0.3165; 0.0625 0.6625 0.0646; 0.1188 0.3951 0.8733; 0.1311 0.3966 0.6248; 0.1188 0.3951 0.3733; 0.1311 0.3966 0.1248; 0.1870 0.1624 0.8165; 0.0625 0.1625 0.5646; 0.1870 0.1624 0.3165; 0.0625 0.1625 0.0646"}}, "notes_on_the_results": {"doubts": ["In every method the tetragonal cell has distorted with the cell's own period, and only 0% of the Hf and Zr that could have eight bonds keep them. That can halve its permittivity.", "In every method the monoclinic cell lies 37 to 42% of the way from the pure phase to the tetragonal phase, so its permittivity can be far from an undistorted one's."]}, "run_times": ["one phase's search with PET-MAD, and its r²SCAN+rVV10 relaxations in our DFT code, 3 runs (96 atoms): 83 to 106 s each on 4 vCPUs (AMD EPYC).", "one phase's r²SCAN+rVV10 relaxations in our DFT code as a clamped film, with starts and steps from PET-MAD, 3 runs (96 atoms): 82 to 211 s each on 4 vCPUs (AMD EPYC).", "r²SCAN+rVV10 relaxations and responses to fields and strains, for 3 phases, in our DFT code (96 atoms): 5,024 s on 8 vCPUs (AMD EPYC).", "the phases relaxed again in r²SCAN, in our DFT code, with steps from PET-MAD (96 atoms): 264 s on 4 vCPUs (AMD EPYC).", "r²SCAN relaxations and responses to fields and strains, for 3 phases, in our DFT code (96 atoms): 4,262 s on 8 vCPUs (AMD EPYC).", "the phases relaxed again in PBEsol, in our DFT code, with steps from PET-MAD (96 atoms): 194 s on 4 vCPUs (AMD EPYC).", "PBEsol relaxations and responses to fields and strains, for 3 phases, in our DFT code (96 atoms): 2,019 s on 8 vCPUs (AMD EPYC).", "the phases relaxed again in LDA, in our DFT code, with steps from PET-MAD (96 atoms): 199 s on 4 vCPUs (AMD EPYC).", "LDA relaxations and responses to fields and strains, for 3 phases, in our DFT code (96 atoms): 1,812 s on 8 vCPUs (AMD EPYC).", "HSE06 single points in our DFT code, with a search for lower electronic states (96 atoms): 28 s on one H200."]}